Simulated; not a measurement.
{"formula": "Sb8Se9S3", "space_group": "P-1", "property": "phonon spectrum", "method": {"name": "harmonic phonons by finite displacements in r²SCAN+rVV10", "program": "The DFT code for the forces and phonopy 4.13 for the interpolation, with our own scripts for the force constants and sums", "known_error": "In our tests of r²SCAN on insulators without moments, the highest optical frequency at Γ, without any longitudinal shift, was typically 1.3% from the measured one (91 crystals) and the entropy at 298 K 1.2% (62), with nine in ten within about 6 and 4%, but one soft polar mode was 30% too low."}, "notes": ["The force constants are from frozen waves at 8 distinct wavevectors, on a superlattice that is at least 15 Å across.", "The LO–TO splitting is from Born charges and ε∞ found by perturbation theory with r²SCAN.", "The optical frequencies at Γ are without the shift of the longitudinal modes.", "The sums over the modes are given whether or not the crystal survives to each temperature, and leave out anharmonicity and thermal expansion.", "An instability between the calculated wavevectors could be missed, as could a weak one to a uniform strain.", "The Debye temperature is that of a Debye spectrum with the same mean frequency, and can lie far from the usual one, which rests on the sound waves.", "The dispersion's lines are in the reciprocal axes of the conventional cell, and run from Γ up to the wave that doubles the primitive cell. A point with * is interpolated, which is least sure for the lowest branches, and can make a real mode imaginary. At ζ = 0 the longitudinal modes have their shift for that direction. Only the lowest and the highest modes are listed, and … stands for the rest.", "Wavevectors q are in the reciprocal axes of the conventional cell.", "The values leave out spin–orbit coupling.", "The remaining notes are on the crystal's structure and ground state.", "Without spin–orbit coupling, a narrow gap in r²SCAN+rVV10 of a compound of Sb, Te, Hg or Tl can be too wide as well as too narrow."], "structure": {"cell": {"a": 7.898, "b": 11.54, "c": 12.559, "alpha": 90.37, "beta": 108.2, "gamma": 90.02}, "sites": [["Sb", "2i", 0.0493, 0.0288, 0.3581], ["Sb", "2i", 0.1053, 0.171, 0.9699], ["Sb", "2i", 0.1381, 0.6721, 0.5292], ["Sb", "2i", 0.1985, 0.5413, 0.1464], ["Sb", "2i", 0.3139, 0.4683, 0.8601], ["Sb", "2i", 0.3562, 0.3255, 0.4668], ["Sb", "2i", 0.3852, 0.8298, 0.0282], ["Sb", "2i", 0.4452, 0.9642, 0.6465], ["Se", "2i", 0.0241, 0.306, 0.7915], ["Se", "2i", 0.0596, 0.4459, 0.3689], ["Se", "2i", 0.098, 0.6306, 0.9469], ["Se", "2i", 0.2277, 0.8086, 0.7103], ["Se", "2i", 0.2669, 0.1867, 0.2876], ["Se", "2i", 0.3109, 0.0521, 0.8715], ["Se", "2i", 0.3503, 0.8682, 0.4486], ["Se", "2i", 0.4382, 0.5566, 0.6272], ["Se", "2i", 0.4806, 0.6962, 0.2111], ["S", "2i", 0.1478, 0.1194, 0.5452], ["S", "2i", 0.1834, 0.9383, 0.1169], ["S", "2i", 0.3996, 0.382, 0.0477]], "relaxed_in": "r²SCAN+rVV10", "starting_structure": "an ordered model of a disordered alloy, made by putting other elements into a structure from the Materials Project or the Crystallography Open Database and relaxing it with the learned potential PET-OMat"}, "values": {"has_imaginary_modes": false, "highest_frequency_cm-1": 320, "optical_frequencies_at_gamma_cm-1": [19, 30, 32, 32, 34, 36, 38, 42, 44, 47, 48, 48, 49, 53, 54, 54, 54, 55, 56, 56, 56, 62, 62, 63, 64, 66, 67, 67, 69, 71, 72, 73, 75, 79, 79, 82, 83, 87, 88, 88, 89, 92, 93, 93, 94, 97, 101, 103, 105, 106, 107, 110, 112, 115, 118, 120, 121, 124, 124, 124, 126, 128, 130, 131, 134, 138, 141, 141, 142, 146, 146, 151, 153, 153, 154, 155, 158, 160, 162, 164, 165, 166, 167, 168, 171, 176, 176, 178, 180, 182, 182, 184, 186, 187, 189, 193, 196, 200, 201, 201, 205, 206, 207, 210, 212, 215, 217, 217, 226, 253, 257, 277, 282, 312, 314, 316, 317], "highest_longitudinal_frequency_at_gamma_cm-1": 320, "frequencies_at_zone_boundary_cm-1": {"q = (0, 0, 1/2)": [13, 13, 21, 21, 29, 30, 32, 33, 34, 36, 40, 42, 47, 47, 48, 49, 51, 52, 53, 54, 55, 56, 59, 59, 62, 63, 64, 64, 68, 68, 68, 71, 71, 72, 73, 73, 79, 79, 83, 83, 88, 88, 90, 91, 92, 92, 92, 93, 96, 101, 104, 105, 106, 107, 110, 112, 115, 117, 120, 121, 121, 124, 126, 128, 128, 130, 131, 134, 138, 140, 141, 143, 146, 146, 151, 153, 153, 155, 155, 156, 161, 162, 164, 166, 167, 167, 168, 170, 176, 178, 179, 179, 182, 183, 184, 185, 189, 190, 193, 194, 201, 201, 203, 205, 207, 209, 210, 212, 215, 217, 220, 226, 253, 257, 276, 282, 312, 313, 318, 319], "q = (0, 1/2, 1/2)": [23, 24, 25, 26, 29, 30, 33, 34, 36, 38, 40, 41, 42, 43, 48, 48, 55, 56, 56, 58, 58, 58, 60, 61, 61, 62, 64, 65, 67, 67, 72, 73, 75, 76, 79, 80, 81, 81, 84, 85, 88, 88, 90, 92, 94, 95, 97, 101, 102, 102, 105, 106, 107, 108, 110, 112, 116, 119, 119, 121, 122, 124, 125, 127, 131, 131, 132, 135, 138, 141, 142, 144, 145, 147, 149, 152, 154, 156, 158, 159, 161, 162, 163, 167, 168, 171, 172, 175, 178, 179, 182, 182, 183, 183, 186, 187, 189, 189, 192, 195, 197, 199, 200, 204, 205, 209, 210, 210, 211, 220, 221, 224, 252, 257, 275, 284, 312, 314, 317, 318], "q = (0, 1/2, 0)": [23, 24, 24, 25, 29, 30, 33, 33, 36, 38, 41, 42, 42, 43, 48, 48, 55, 56, 57, 58, 59, 59, 60, 60, 61, 63, 64, 64, 67, 67, 72, 74, 74, 74, 79, 80, 82, 82, 84, 86, 88, 88, 90, 92, 93, 93, 94, 99, 103, 103, 105, 106, 108, 109, 111, 111, 117, 118, 119, 122, 123, 123, 125, 127, 130, 131, 133, 135, 138, 141, 142, 144, 145, 146, 149, 152, 154, 157, 157, 159, 161, 162, 162, 165, 167, 171, 173, 174, 176, 177, 182, 182, 183, 186, 187, 187, 189, 190, 192, 196, 198, 199, 202, 202, 208, 209, 211, 215, 217, 218, 220, 224, 252, 257, 276, 284, 313, 314, 316, 317], "q = (1/2, 0, 0)": [34, 36, 36, 37, 40, 41, 43, 44, 45, 45, 46, 47, 50, 51, 54, 54, 55, 57, 57, 57, 58, 58, 59, 60, 61, 61, 61, 64, 67, 69, 70, 72, 78, 79, 79, 80, 83, 85, 88, 89, 89, 90, 92, 93, 95, 95, 97, 99, 100, 100, 101, 102, 103, 106, 108, 108, 110, 112, 114, 115, 119, 124, 124, 125, 127, 134, 135, 138, 141, 142, 145, 146, 146, 149, 152, 154, 156, 156, 158, 158, 158, 162, 164, 167, 168, 169, 170, 171, 172, 174, 176, 179, 180, 182, 185, 186, 188, 189, 191, 192, 192, 197, 200, 200, 207, 207, 208, 210, 211, 212, 217, 219, 262, 264, 271, 277, 313, 314, 314, 315], "q = (1/2, 0, 1/2)": [35, 36, 36, 37, 39, 41, 43, 44, 45, 46, 47, 48, 48, 52, 54, 54, 55, 56, 57, 58, 58, 58, 59, 60, 60, 62, 63, 63, 68, 69, 71, 72, 77, 78, 80, 82, 83, 84, 86, 89, 89, 91, 92, 93, 95, 96, 97, 98, 99, 101, 102, 103, 103, 106, 106, 109, 109, 112, 115, 116, 118, 124, 124, 126, 126, 134, 135, 138, 141, 142, 145, 145, 147, 149, 153, 153, 156, 157, 158, 158, 159, 162, 165, 166, 167, 169, 170, 172, 173, 174, 174, 177, 182, 182, 185, 186, 189, 189, 191, 191, 193, 196, 200, 201, 205, 207, 209, 211, 211, 212, 217, 219, 263, 264, 271, 276, 313, 314, 314, 315], "q = (1/2, 1/2, 0)": [36, 36, 38, 40, 40, 41, 41, 42, 42, 44, 45, 46, 48, 50, 50, 51, 54, 55, 55, 57, 58, 58, 60, 60, 61, 62, 63, 66, 67, 69, 70, 71, 78, 79, 80, 80, 82, 82, 83, 84, 86, 88, 89, 89, 90, 91, 94, 95, 97, 100, 101, 103, 105, 108, 109, 111, 111, 113, 116, 118, 120, 122, 123, 125, 127, 130, 135, 139, 141, 142, 144, 147, 147, 150, 150, 154, 155, 157, 158, 159, 160, 164, 164, 166, 169, 169, 169, 172, 172, 174, 174, 177, 182, 182, 183, 185, 186, 188, 189, 191, 198, 199, 200, 203, 204, 207, 209, 210, 210, 213, 218, 219, 262, 262, 271, 277, 313, 314, 314, 315], "q = (1/2, 1/2, 1/2)": [36, 37, 38, 38, 40, 40, 42, 42, 43, 44, 45, 45, 48, 50, 51, 52, 54, 54, 55, 56, 58, 59, 60, 60, 62, 62, 63, 67, 67, 69, 70, 70, 77, 79, 80, 81, 81, 82, 82, 84, 86, 89, 89, 90, 90, 91, 93, 95, 97, 99, 101, 103, 105, 107, 109, 110, 112, 114, 115, 118, 120, 122, 123, 124, 128, 130, 134, 139, 141, 142, 144, 147, 147, 149, 150, 154, 155, 157, 158, 159, 160, 163, 165, 166, 168, 169, 170, 171, 173, 173, 174, 177, 182, 182, 182, 186, 187, 187, 189, 193, 196, 199, 200, 204, 204, 205, 210, 210, 211, 212, 218, 220, 262, 263, 271, 277, 313, 314, 315, 315]}, "dispersion_cm-1": {"(ζ, 0, 0)": {"ζ = 0": [0, 0, 0, 19, 30, 32, 32, 34, 36, 38, 42, 44, 47, 48, 49, 53, 53, "…", 282, 312, 314, 316, 317], "ζ = 1/4*": [16, 22, 33, 35, 37, 38, 39, 41, 44, 45, 46, 47, 49, 50, 51, "…", 279, 312, 314, 315, 316], "ζ = 1/2": [34, 36, 36, 37, 40, 41, 43, 44, 45, 45, 46, 47, 50, 51, 54, "…", 277, 313, 314, 314, 315]}, "(0, ζ, 0)": {"ζ = 0": [0, 0, 0, 19, 30, 32, 32, 34, 36, 42, 42, 44, 47, 48, 48, 49, 53, "…", 284, 312, 314, 316, 317], "ζ = 1/4*": [13, 15, 19, 22, 27, 32, 33, 34, 36, 37, 41, 44, 45, 46, 47, "…", 284, 312, 314, 316, 317], "ζ = 1/2": [23, 24, 25, 25, 29, 30, 33, 33, 36, 38, 41, 42, 42, 43, 48, "…", 284, 313, 314, 316, 317]}, "(0, 0, ζ)": {"ζ = 0": [0, 0, 0, 19, 30, 32, 32, 34, 36, 38, 42, 44, 47, 48, 48, 49, 53, "…", 282, 312, 314, 317, 320], "ζ = 1/4*": [7, 11, 16, 17, 28, 32, 32, 34, 36, 37, 41, 43, 47, 48, 48, "…", 282, 312, 314, 317, 320], "ζ = 1/2": [13, 13, 21, 21, 29, 29, 32, 33, 34, 36, 41, 41, 47, 47, 48, 49, "…", 282, 312, 313, 318, 319]}}, "density_of_states": {"bin_width_cm-1": 20, "percent_of_modes": [1, 6, 13, 11, 10, 9, 8, 9, 10, 9, 8, 1, 1, 2, 0, 3]}, "mean_frequency_cm-1": 129, "mean_frequency_by_element_cm-1": {"Sb": 101, "Se": 129, "S": 205}, "debye_temperature_of_the_mean_frequency_K": 248, "widest_gap_cm-1": 28, "branch_groups": [{"branches": 112, "range_cm-1": [0, 226], "kinetic_energy_percent": {"Se": 48, "Sb": 42, "S": 10}}, {"branches": 4, "range_cm-1": [252, 284], "kinetic_energy_percent": {"S": 82, "Sb": 15}}, {"branches": 4, "range_cm-1": [312, 320], "kinetic_energy_percent": {"S": 82, "Sb": 17}}], "zero_point_energy_meV_per_atom": 24.0, "vibrational_free_energy_meV_per_atom": {"50 K": 23, "100 K": 16, "200 K": -10, "298 K": -48, "600 K": -207, "1000 K": -478}, "vibrational_entropy_J_per_K_mol_atoms": {"50 K": 7.2, "100 K": 17.5, "200 K": 32.0, "298 K": 41.4, "600 K": 58.5, "1000 K": 71.1}, "isochoric_heat_capacity_J_per_K_mol_atoms": {"50 K": 10.9, "100 K": 18.5, "200 K": 22.9, "298 K": 24.0, "600 K": 24.7, "1000 K": 24.9}, "isochoric_specific_heat_at_298_K_J_per_g_K": 0.269, "mean_on_site_force_constant_N_per_m": {"Sb": 101, "Se": 90, "S": 90}, "rms_displacement_along_one_axis_at_298_K_Å": {"Sb": 0.134, "Se": 0.12, "S": 0.127}, "rms_displacement_along_one_axis_at_0_K_Å": {"Sb": 0.045, "Se": 0.046, "S": 0.058}, "rms_displacement_by_axis_at_298_K_Å": {"Sb": {"a": 0.123, "b": 0.147, "c": 0.13}, "Se": {"a": 0.115, "b": 0.119, "c": 0.124}, "S": {"a": 0.117, "b": 0.131, "c": 0.13}}}, "ground_state": {"method": "r²SCAN+rVV10", "program": "dft", "energy_above_hull_meV_per_atom": 3, "magnetic_order": "none"}, "notes_on_the_results": {"notes": ["The zone's boundary is listed only where a wave doubles the cell. The softest mode there has 58% of its kinetic energy on Sb and 39% on Se, and moves the atoms mostly along a. Sb moves furthest."]}, "run_times": {"this_property": ["r²SCAN+rVV10 single point, 541 runs: from 60 s (40 atoms, 32 k-points) to 4.0 min (80 atoms, 16 k-points) on 16 vCPUs, summing to 21 h.", "r²SCAN DFPT permittivity and Born charges with their ground state (40 atoms, 24 k-points, further k-points of its own for the field's response): 11 min on 16 vCPUs (AMD EPYC).", "phonopy, phonon spectrum and thermal properties from given force constants (40 atoms): 34 s on 4 vCPUs (Intel Xeon).", "phonopy, phonon density of states from given force constants (40 atoms): 5 s on 4 vCPUs (Intel Xeon).", "phonopy, phonon dispersion from given force constants (40 atoms): 3 s on 4 vCPUs (Intel Xeon).", "Together these used 340 vCPU-hours."]}}